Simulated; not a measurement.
{"formula": "CaP", "space_group": "P-6m2", "property": "electronic permittivity and Born charges", "method": {"name": "HSE06 perturbation theory, with the ions held, on the structure from r²SCAN", "program": "dft", "known_error": "In our tests of HSE06 on 19 crystals without moments, the electronic permittivity was typically 2% from the measured one, and at worst 35% too low."}, "notes": ["The indices and the reflectance, at normal incidence, hold well below the gap and above the vibrations, and the polarisability is by Clausius and Mossotti's relation. A single permittivity is a mean over directions, and the single index and the reflectance follow from the mean electronic permittivity. The principal indices are listed lowest first, and the birefringence is their spread.", "Tensors have x along a and y in the plane of a and b, and a Born tensor is that of the atom at its site's listed position, with a row for each direction of the field. An element's sites are numbered in the structure's order.", "The structure's stability wasn't tested in HSE06."], "caution": "Some of these results are doubtful; see the notes after them.", "values": {"electronic_permittivity": 7.12, "refractive_index": 2.67, "principal_refractive_indices": [2.396, 2.396, 3.145], "birefringence": 0.749, "reflectance_below_the_gap": 0.207, "electronic_polarisability_Å3_per_formula_unit": 7.77, "electronic_permittivity_tensor": [[5.74, 0, 0], [0, 5.74, 0], [0, 0, 9.89]], "born_charges_e": [{"site": "Ca1", "mean": 1.71, "tensor": [[2.02, 0, 0], [0, 2.02, 0], [0, 0, 1.1]]}, {"site": "Ca2", "mean": 2.37, "tensor": [[2.17, 0, 0], [0, 2.17, 0], [0, 0, 2.77]]}, {"site": "P", "mean": -2.04, "tensor": [[-2.1, 0, 0], [0, -2.1, 0], [0, 0, -1.93]]}]}, "structure": {"cell": {"a": 4.469, "c": 5.609}, "sites": [["Ca", "1a", 0, 0, 0], ["Ca", "1d", "1/3", "2/3", 0.5], ["P", "2i", "2/3", "1/3", 0.2093]], "relaxed_in": "r²SCAN", "starting_structure": "a calculated one from the Alexandria database"}, "ground_state": {"method": "r²SCAN", "program": "dft", "energy_above_hull_meV_per_atom": 42, "magnetic_order": "none"}, "notes_on_the_results": {"notes": ["Where the gap without exact exchange is narrow or closed, as it is here, HSE06's electronic permittivity can be far off.", "The remaining notes are on the crystal's structure and ground state.", "The crystal lies 42 meV per atom above another structure of this formula, one from the Materials Project in space group P-62m.", "At its size, the gap in r²SCAN is typically 20 to 40% too narrow, by our tests, and can be under half the real one."]}, "run_times": {"this_property": ["HSE06 single point (4 atoms, 4×4×4 k-mesh): 5 s on 16 vCPUs (Intel Xeon).", "HSE06 DFPT permittivity and Born charges with their ground state (4 atoms, 4×4×4 k-mesh, 1,440-point k-mesh for the field's response in a reduced basis, 3,072-point k-mesh for the sum of the electric susceptibility, 3×3×3 k-mesh for the exact exchange in that response): 9.7 min on 16 vCPUs (Intel Xeon).", "Together these used 2.6 vCPU-hours."]}}